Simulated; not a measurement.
{"formula": "SmTe", "space_group": "Fm-3m", "property": "sound speeds, the Debye temperature, and rough estimates of the thermal conductivity", "method": {"name": "Christoffel's equation for sound, starting from the crystal as relaxed in LDA+U (U = 5 eV on Sm)", "program": "dft", "run_in": "LDA+U", "by_quantity": ["Debye temperature, longitudinal speed of sound, transverse speed of sound: LDA+U, from the elastic constants"], "in_general": "The elastic constants, from strained cells in the ground state's own method, give the speeds and the Debye temperature. Cahill's model gives the conductivity of a glass, and Slack's formula a rough one for the crystal, with no scattering calculated and the anharmonicity guessed from Poisson's ratio. In our test on 51 measured crystals, with r²SCAN's elastic constants, Slack's was typically off by a factor of 2.6, either way. The ground state's own program gives the stresses. Our own scripts fit the elastic constants to them, and apply the published formulas.", "caveats": ["Its ground states have the 4f electrons of Sm in the valence, without multiplets, so a moment is a spin moment alone. The real Sm²⁺ ion has no moment in its ground state, since its orbital moment cancels its spin. So the magnetic order here isn't real, though in our tests with r²SCAN+U it moved the gap by 0.5 eV."]}, "structure": {"cell": {"a": 6.42}, "sites": [["Sm", "4a", 0, 0, 0], ["Te", "4b", 0.5, 0.5, 0.5]], "relaxed_in": "LDA+U (U = 5 eV on Sm)", "starting_structure": "a measured one from the Crystallography Open Database"}, "values": {"longitudinal_sound_speed_of_a_polycrystal_in_km/s": 3.3, "shear_sound_speed_of_a_polycrystal_in_km/s": 1.96, "Debye_mean_of_the_sound_speeds_in_km/s": 2.09, "highest_sound_speed_in_any_direction_in_km/s": 3.98, "lowest_sound_speed_in_any_direction_in_km/s": 1.54, "acoustic_impedance_of_a_polycrystal_in_MRayl": 23.0, "Debye_temperature_from_the_elastic_constants_in_K": 194, "least_lattice_thermal_conductivity_at_300_K_by_Cahill's_model_in_W/(m_K)": 0.38, "lattice_thermal_conductivity_at_300_K_by_Slack's_formula_in_W/(m_K)": null}, "notes_on_the_results": {"notes": ["Sound, from the elastic constants by the DFT code's LDA+U: in a polycrystal 3.30 km/s lengthwise and 1.96 in shear, from a bulk modulus of 40.3 GPa, a shear modulus of 26.9 GPa and a density of 6.98 g/cm³. Its acoustic impedance is 23.0 MRayl.", "The three waves' speeds in km/s are 3.98, 1.54 and 1.54 along a. Over all directions they range from 1.54 to 3.98.", "Debye temperature: 194 K, from a mean speed of 2.09 km/s, which is over the single crystal's directions and weights the slowest waves most.", "Cahill's model gives 0.38 W/(m K) at 300 K for the conductivity that its lattice would have as a glass, which is roughly the least that it could have.", "In LDA+U it is a metal, whose electrons carry and scatter heat, so Slack's estimate is left out."]}, "run_times": {"this_calculation": ["LDA+U relaxation in a fixed cell for the elastic constants, 2 runs (2 atoms, 18×18×18 k-mesh, spin-polarised, 1 step): 53 to 59 s each on 16 vCPUs (Intel Xeon).", "LDA+U relaxation in a fixed cell for the elastic constants (2 atoms, 18×18×18 k-mesh, spin-polarised, 1 step): 14 s on 4 vCPUs (AMD EPYC).", "Together these used 31 vCPU-minutes."]}}